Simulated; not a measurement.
{"formula": "CsErSiS4", "space_group": "P2_12_12_1", "property": "infrared spectrum", "method": {"name": "r²SCAN+rVV10, from the harmonic vibrations at Γ and the Born charges, with the response to a field in r²SCAN", "program": "our DFT code", "known_error": "In our tests of r²SCAN on 200 measured infrared and Raman lines of 41 crystals, half of the frequencies were within 1.6% and nine in ten within 7%, soft ones worst, but no intensity was compared with a measurement; none of those tests used our PAW files with 4f in the core."}, "notes": ["By symmetry, the optical modes are 21A, seen in Raman spectra alone; and 20B1 + 20B2 + 20B3, seen in both Raman and infrared spectra.", "Only a few kinds of bond are examined in naming a mode's motion, so it may also stretch others.", "The lines are at their harmonic, transverse frequencies. Stability away from Γ wasn't calculated. Intensities are areas, averaged over directions and for a mole of the formula as it's written. A relative one has the largest as 100, and is null where symmetry forbids the line. Brackets give the direction of the field that is absorbed. Only the main shares of the kinetic energy are given.", "The remaining notes are on the crystal's structure and ground state.", "Er is calculated as trivalent, with its 4f electrons held in the core, so their moment and levels are left out. Its PAW file is pslibrary's, regenerated with an added f projector that was set by agreement with VASP.", "The gap in r²SCAN+rVV10 is usually too narrow, but the 4f levels that are left out, above all Pr's and Tb's, can really lie inside a wide gap, and make the real one narrower still."], "caution": "Some of these results are doubtful; see the notes after them.", "structure": {"cell": {"a": 6.267, "b": 6.633, "c": 17.537}, "sites": [["Cs", "4a", 0.001, 0.0102, 0.0309], ["Er", "4a", 0.2078, 0.5186, 0.7281], ["Si", "4a", 0.2098, 0.0205, 0.3324], ["S", "4a", 0.0571, 0.5155, 0.0955], ["S", "4a", 0.0641, 0.7465, 0.8528], ["S", "4a", 0.1021, 0.2459, 0.8437], ["S", "4a", 0.1055, 0.0769, 0.2196]], "relaxed_in": "r²SCAN+rVV10", "starting_structure": "a measured one from the Crystallography Open Database"}, "values": {"infrared_active_lines": 60, "strongest_line_cm-1": 502, "its_intensity_km_per_mol": 400, "total_intensity_km_per_mol": 2143, "highest_polar_longitudinal_frequency_cm-1": 589, "lines": [{"frequency_cm-1": 19, "symmetry": "B1 (∥ c)", "relative_intensity": 0, "raman_active": true, "kinetic_energy": "Er 52%, S 38%"}, {"frequency_cm-1": 24, "symmetry": "A", "relative_intensity": null, "raman_active": true, "kinetic_energy": "Er 49%, S 32%"}, {"frequency_cm-1": 30, "symmetry": "A", "relative_intensity": null, "raman_active": true, "kinetic_energy": "Cs 99%"}, {"frequency_cm-1": 37, "symmetry": "B3 (∥ a)", "relative_intensity": 2, "raman_active": true, "kinetic_energy": "Cs 70%, Er 18%"}, {"frequency_cm-1": 40, "symmetry": "B2 (∥ b)", "relative_intensity": 0, "raman_active": true, "kinetic_energy": "Cs 99%"}, {"frequency_cm-1": 41, "symmetry": "B1 (∥ c)", "relative_intensity": 0, "raman_active": true, "kinetic_energy": "Cs 97%"}, {"frequency_cm-1": 43, "symmetry": "B1 (∥ c)", "relative_intensity": 0, "raman_active": true, "kinetic_energy": "Cs 91%"}, {"frequency_cm-1": 50, "symmetry": "B3 (∥ a)", "relative_intensity": 0, "raman_active": true, "kinetic_energy": "Er 53%, S 30%"}, {"frequency_cm-1": 54, "symmetry": "B2 (∥ b)", "relative_intensity": 0, "raman_active": true, "kinetic_energy": "Cs 63%, Er 25%"}, {"frequency_cm-1": 55, "symmetry": "B3 (∥ a)", "relative_intensity": 0, "raman_active": true, "kinetic_energy": "Cs 83%"}, {"frequency_cm-1": 58, "symmetry": "A", "relative_intensity": null, "raman_active": true, "kinetic_energy": "Cs 80%"}, {"frequency_cm-1": 66, "symmetry": "A", "relative_intensity": null, "raman_active": true, "kinetic_energy": "Cs 93%"}, {"frequency_cm-1": 70, "symmetry": "B3 (∥ a)", "relative_intensity": 0, "raman_active": true, "kinetic_energy": "Cs 94%"}, {"frequency_cm-1": 81, "symmetry": "B2 (∥ b)", "relative_intensity": 0, "raman_active": true, "kinetic_energy": "Er 62%, Cs 25%"}, {"frequency_cm-1": 81, "symmetry": "A", "relative_intensity": null, "raman_active": true, "kinetic_energy": "Er 86%"}, {"frequency_cm-1": 84, "symmetry": "B2 (∥ b)", "relative_intensity": 0, "raman_active": true, "kinetic_energy": "Cs 66%, Er 30%"}, {"frequency_cm-1": 85, "symmetry": "B1 (∥ c)", "relative_intensity": 3, "raman_active": true, "kinetic_energy": "Er 71%, Cs 19%"}, {"frequency_cm-1": 86, "symmetry": "B3 (∥ a)", "relative_intensity": 1, "raman_active": true, "kinetic_energy": "Er 87%"}, {"frequency_cm-1": 86, "symmetry": "B1 (∥ c)", "relative_intensity": 5, "raman_active": true, "kinetic_energy": "Cs 51%, Er 40%"}, {"frequency_cm-1": 89, "symmetry": "A", "relative_intensity": null, "raman_active": true, "kinetic_energy": "Er 75%, S 18%"}, {"frequency_cm-1": 89, "symmetry": "B2 (∥ b)", "relative_intensity": 0, "raman_active": true, "kinetic_energy": "Er 71%, S 16%"}, {"frequency_cm-1": 103, "symmetry": "B2 (∥ b)", "relative_intensity": 26, "raman_active": true, "kinetic_energy": "S 67%, Er 24%", "motion": "stretches Er–S"}, {"frequency_cm-1": 104, "symmetry": "A", "relative_intensity": null, "raman_active": true, "kinetic_energy": "S 66%, Er 23%", "motion": "stretches Er–S"}, {"frequency_cm-1": 128, "symmetry": "B3 (∥ a)", "relative_intensity": 0, "raman_active": true, "kinetic_energy": "S 68%, Si 22%", "motion": "shifts SiS₄ groups"}, {"frequency_cm-1": 128, "symmetry": "B1 (∥ c)", "relative_intensity": 0, "raman_active": true, "kinetic_energy": "S 68%, Si 22%", "motion": "shifts SiS₄ groups"}, {"frequency_cm-1": 137, "symmetry": "B2 (∥ b)", "relative_intensity": 7, "raman_active": true, "kinetic_energy": "S 79%"}, {"frequency_cm-1": 137, "symmetry": "A", "relative_intensity": null, "raman_active": true, "kinetic_energy": "S 80%"}, {"frequency_cm-1": 144, "symmetry": "A", "relative_intensity": null, "raman_active": true, "kinetic_energy": "S 79%, Er 16%", "motion": "stretches Er–S"}, {"frequency_cm-1": 145, "symmetry": "B2 (∥ b)", "relative_intensity": 0, "raman_active": true, "kinetic_energy": "S 79%, Er 15%", "motion": "stretches Er–S"}, {"frequency_cm-1": 148, "symmetry": "B1 (∥ c)", "relative_intensity": 7, "raman_active": true, "kinetic_energy": "S 44%, Er 38%, Si 17%", "motion": "stretches Er–S"}, {"frequency_cm-1": 149, "symmetry": "B3 (∥ a)", "relative_intensity": 50, "raman_active": true, "kinetic_energy": "S 58%, Er 32%", "motion": "stretches Er–S"}, {"frequency_cm-1": 153, "symmetry": "B1 (∥ c)", "relative_intensity": 2, "raman_active": true, "kinetic_energy": "S 91%", "motion": "turns SiS₄ groups"}, {"frequency_cm-1": 153, "symmetry": "B3 (∥ a)", "relative_intensity": 2, "raman_active": true, "kinetic_energy": "S 93%", "motion": "turns SiS₄ groups"}, {"frequency_cm-1": 154, "symmetry": "B1 (∥ c)", "relative_intensity": 4, "raman_active": true, "kinetic_energy": "S 77%", "motion": "turns SiS₄ groups"}, {"frequency_cm-1": 159, "symmetry": "B3 (∥ a)", "relative_intensity": 0, "raman_active": true, "kinetic_energy": "S 74%"}, {"frequency_cm-1": 160, "symmetry": "B2 (∥ b)", "relative_intensity": 5, "raman_active": true, "kinetic_energy": "S 73%, Si 22%"}, {"frequency_cm-1": 160, "symmetry": "A", "relative_intensity": null, "raman_active": true, "kinetic_energy": "S 73%, Si 23%"}, {"frequency_cm-1": 169, "symmetry": "B1 (∥ c)", "relative_intensity": 5, "raman_active": true, "kinetic_energy": "S 65%, Er 22%", "motion": "stretches Er–S"}, {"frequency_cm-1": 173, "symmetry": "B3 (∥ a)", "relative_intensity": 14, "raman_active": true, "kinetic_energy": "S 52%, Er 26%, Si 21%"}, {"frequency_cm-1": 179, "symmetry": "B2 (∥ b)", "relative_intensity": 5, "raman_active": true, "kinetic_energy": "S 75%", "motion": "stretches Er–S"}, {"frequency_cm-1": 179, "symmetry": "A", "relative_intensity": null, "raman_active": true, "kinetic_energy": "S 75%", "motion": "stretches Er–S"}, {"frequency_cm-1": 189, "symmetry": "A", "relative_intensity": null, "raman_active": true, "kinetic_energy": "S 88%", "motion": "stretches Er–S"}, {"frequency_cm-1": 189, "symmetry": "B2 (∥ b)", "relative_intensity": 5, "raman_active": true, "kinetic_energy": "S 89%", "motion": "stretches Er–S"}, {"frequency_cm-1": 195, "symmetry": "B3 (∥ a)", "relative_intensity": 0, "raman_active": true, "kinetic_energy": "S 99%", "motion": "turns SiS₄ groups"}, {"frequency_cm-1": 196, "symmetry": "B1 (∥ c)", "relative_intensity": 0, "raman_active": true, "kinetic_energy": "S 99%", "motion": "turns SiS₄ groups"}, {"frequency_cm-1": 207, "symmetry": "A", "relative_intensity": null, "raman_active": true, "kinetic_energy": "S 93%", "motion": "bends SiS₄ groups"}, {"frequency_cm-1": 208, "symmetry": "B2 (∥ b)", "relative_intensity": 3, "raman_active": true, "kinetic_energy": "S 93%", "motion": "stretches Er–S"}, {"frequency_cm-1": 227, "symmetry": "B1 (∥ c)", "relative_intensity": 0, "raman_active": true, "kinetic_energy": "S 97%", "motion": "bends SiS₄ groups"}, {"frequency_cm-1": 227, "symmetry": "B3 (∥ a)", "relative_intensity": 2, "raman_active": true, "kinetic_energy": "S 97%", "motion": "bends SiS₄ groups"}, {"frequency_cm-1": 229, "symmetry": "A", "relative_intensity": null, "raman_active": true, "kinetic_energy": "S 90%", "motion": "bends SiS₄ groups"}, {"frequency_cm-1": 229, "symmetry": "B2 (∥ b)", "relative_intensity": 12, "raman_active": true, "kinetic_energy": "S 90%", "motion": "bends SiS₄ groups"}, {"frequency_cm-1": 242, "symmetry": "B3 (∥ a)", "relative_intensity": 0, "raman_active": true, "kinetic_energy": "S 90%", "motion": "bends SiS₄ groups"}, {"frequency_cm-1": 243, "symmetry": "B1 (∥ c)", "relative_intensity": 0, "raman_active": true, "kinetic_energy": "S 89%", "motion": "bends SiS₄ groups"}, {"frequency_cm-1": 254, "symmetry": "A", "relative_intensity": null, "raman_active": true, "kinetic_energy": "S 94%", "motion": "bends SiS₄ groups"}, {"frequency_cm-1": 255, "symmetry": "B2 (∥ b)", "relative_intensity": 7, "raman_active": true, "kinetic_energy": "S 94%", "motion": "bends SiS₄ groups"}, {"frequency_cm-1": 264, "symmetry": "B1 (∥ c)", "relative_intensity": 9, "raman_active": true, "kinetic_energy": "S 89%", "motion": "bends SiS₄ groups"}, {"frequency_cm-1": 268, "symmetry": "B3 (∥ a)", "relative_intensity": 5, "raman_active": true, "kinetic_energy": "S 91%", "motion": "bends SiS₄ groups"}, {"frequency_cm-1": 278, "symmetry": "A", "relative_intensity": null, "raman_active": true, "kinetic_energy": "S 91%", "motion": "bends SiS₄ groups"}, {"frequency_cm-1": 278, "symmetry": "B2 (∥ b)", "relative_intensity": 9, "raman_active": true, "kinetic_energy": "S 91%", "motion": "bends SiS₄ groups"}, {"frequency_cm-1": 282, "symmetry": "B1 (∥ c)", "relative_intensity": 0, "raman_active": true, "kinetic_energy": "S 91%", "motion": "bends SiS₄ groups"}, {"frequency_cm-1": 282, "symmetry": "B3 (∥ a)", "relative_intensity": 31, "raman_active": true, "kinetic_energy": "S 91%", "motion": "bends SiS₄ groups"}, {"frequency_cm-1": 294, "symmetry": "A", "relative_intensity": null, "raman_active": true, "kinetic_energy": "S 90%", "motion": "bends SiS₄ groups"}, {"frequency_cm-1": 295, "symmetry": "B2 (∥ b)", "relative_intensity": 0, "raman_active": true, "kinetic_energy": "S 90%", "motion": "bends SiS₄ groups"}, {"frequency_cm-1": 300, "symmetry": "B1 (∥ c)", "relative_intensity": 7, "raman_active": true, "kinetic_energy": "S 89%", "motion": "bends SiS₄ groups"}, {"frequency_cm-1": 302, "symmetry": "B3 (∥ a)", "relative_intensity": 7, "raman_active": true, "kinetic_energy": "S 89%", "motion": "bends SiS₄ groups"}, {"frequency_cm-1": 409, "symmetry": "A", "relative_intensity": null, "raman_active": true, "kinetic_energy": "S 100%", "motion": "stretches Si–S symmetrically"}, {"frequency_cm-1": 409, "symmetry": "B2 (∥ b)", "relative_intensity": 0, "raman_active": true, "kinetic_energy": "S 100%", "motion": "stretches Si–S symmetrically"}, {"frequency_cm-1": 412, "symmetry": "B1 (∥ c)", "relative_intensity": 0, "raman_active": true, "kinetic_energy": "S 100%", "motion": "stretches Si–S symmetrically"}, {"frequency_cm-1": 412, "symmetry": "B3 (∥ a)", "relative_intensity": 0, "raman_active": true, "kinetic_energy": "S 100%", "motion": "stretches Si–S symmetrically"}, {"frequency_cm-1": 501, "symmetry": "A", "relative_intensity": null, "raman_active": true, "kinetic_energy": "Si 61%, S 39%", "motion": "stretches Si–S antisymmetrically"}, {"frequency_cm-1": 502, "symmetry": "B2 (∥ b)", "relative_intensity": 100, "raman_active": true, "kinetic_energy": "Si 61%, S 39%", "motion": "stretches Si–S antisymmetrically"}, {"frequency_cm-1": 505, "symmetry": "B1 (∥ c)", "relative_intensity": 5, "raman_active": true, "kinetic_energy": "Si 61%, S 39%", "motion": "stretches Si–S antisymmetrically"}, {"frequency_cm-1": 506, "symmetry": "B3 (∥ a)", "relative_intensity": 0, "raman_active": true, "kinetic_energy": "Si 61%, S 39%", "motion": "stretches Si–S antisymmetrically"}, {"frequency_cm-1": 541, "symmetry": "A", "relative_intensity": null, "raman_active": true, "kinetic_energy": "Si 63%, S 37%", "motion": "stretches Si–S antisymmetrically"}, {"frequency_cm-1": 542, "symmetry": "B2 (∥ b)", "relative_intensity": 8, "raman_active": true, "kinetic_energy": "Si 63%, S 37%", "motion": "stretches Si–S antisymmetrically"}, {"frequency_cm-1": 548, "symmetry": "B1 (∥ c)", "relative_intensity": 24, "raman_active": true, "kinetic_energy": "Si 62%, S 38%", "motion": "stretches Si–S antisymmetrically"}, {"frequency_cm-1": 551, "symmetry": "B3 (∥ a)", "relative_intensity": 99, "raman_active": true, "kinetic_energy": "Si 63%, S 36%", "motion": "stretches Si–S antisymmetrically"}, {"frequency_cm-1": 564, "symmetry": "A", "relative_intensity": null, "raman_active": true, "kinetic_energy": "Si 66%, S 34%", "motion": "stretches Si–S antisymmetrically"}, {"frequency_cm-1": 565, "symmetry": "B1 (∥ c)", "relative_intensity": 30, "raman_active": true, "kinetic_energy": "Si 66%, S 34%", "motion": "stretches Si–S antisymmetrically"}, {"frequency_cm-1": 569, "symmetry": "B2 (∥ b)", "relative_intensity": 1, "raman_active": true, "kinetic_energy": "Si 66%, S 34%", "motion": "stretches Si–S antisymmetrically"}, {"frequency_cm-1": 573, "symmetry": "B3 (∥ a)", "relative_intensity": 29, "raman_active": true, "kinetic_energy": "Si 63%, S 37%", "motion": "stretches Si–S antisymmetrically"}]}, "ground_state": {"method": "r²SCAN+rVV10", "program": "our DFT code", "energy_above_hull_meV_per_atom": 0, "magnetic_order_without_4f_moments": "none"}, "notes_on_the_results": {"notes": ["The second strongest line, at 551 cm⁻¹, is 99% as strong as the strongest, so a small error could make them change places.", "The Born charges, as means over directions and each element's atoms, are 1.44 for Cs, 3.32 for Er, 2.37 for Si and −1.79 for S. A line's dipole needn't follow from the mean Born charges, since their principal values run from 1.16 to 1.90 for Cs, from 2.18 to 4.22 for Er, from 1.51 to 3.05 for Si and from −2.43 to −1.12 for S.", "The lowest vibration at Γ, at 19 cm⁻¹, is too near zero to tell whether the crystal would distort."]}, "run_times": {"this_property": ["Our DFT code, r²SCAN+rVV10 finite-difference Γ-point phonons with their ground state (28 atoms, 18 k-points): 37 min on 16 vCPUs (AMD EPYC).", "Our DFT code, r²SCAN DFPT permittivity and Born charges with their ground state (28 atoms, 18 k-points, 4×4×4 k-mesh for the field's response in a reduced basis): 6.0 min on 16 vCPUs (AMD EPYC).", "Together these used 11 vCPU-hours."]}}